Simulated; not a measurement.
{"formula": "SnGeSe2", "space_group": "Pmc2_1", "property": "Mössbauer parameters", "of": {"nucleus": "119Sn"}, "method": {"name": "r²SCAN+rVV10", "program": "dft", "known_error": "In our tests its isomer shifts missed 27 measured ones by 0.12 mm/s on average, and its splittings were typically a quarter off, and too large for tin(II)."}, "notes": ["The parameters are for atoms at rest. Velocities are for the γ ray of 23.87 keV. The splitting has the sign of eQVzz, for the excited level's tabulated quadrupole moment Q of −132 mb (Stone, IAEA, INDC(NDS)-0833, 2021).", "The isomer shift is against CaSnO₃ or SnO₂, from the density at the nucleus by a straight line that is fitted to the measured shifts of 27 sites. How well it ranks similar crystals hasn't been tested.", "Spin–orbit coupling is left out, which can move the gradients at and beside Sn. In our tests it moved some heavy elements' by next to nothing, and Bi's in Bi₂Se₃ by over half."], "caution": "The crystal's structure or ground state is in some doubt; see the notes after the results.", "structure": {"cell": {"a": 3.951, "b": 4.58, "c": 11.187}, "sites": [["Sn", "2a", 0, 0.1354, 0], ["Ge", "2b", 0.5, 0.3762, 0.2366], ["Se", "2a", 0, 0.261, 0.7542], ["Se", "2b", 0.5, 0.2692, 0.4585]], "relaxed_in": "r²SCAN+rVV10", "starting_structure": "a calculated one from the Materials Project"}, "values": {"sites": {"Sn": {"isomer_shift_mm_per_s": 3.37, "quadrupole_splitting_mm_per_s": 0.91, "Vzz_1e21_V_per_m2": -10.7, "asymmetry": 0.37, "Vzz_axis": "at 55° to its shortest bond (to Se)"}}}, "ground_state": {"method": "r²SCAN+rVV10", "program": "dft", "energy_above_hull_meV_per_atom": 21, "magnetic_order": "none"}, "notes_on_the_results": {"notes": ["By Löwdin's projections, Sn's valence shell holds 1.81 s and 1.83 p electrons, of which the p orbital along the axis of Vzz holds 0.70 electrons, and the two across it 0.56 each on average. These counts move charge from anions to cations, so they compare only between sites with like neighbours, and to about 0.03 electron. In our tests an imbalance of under 0.2 electron followed the gradient poorly. In a few test crystals an s electron was worth about +3.6 mm/s of shift, and a p electron −0.4.", "The remaining notes are on the crystal's structure and ground state.", "At its size, the gap in r²SCAN+rVV10 is typically 20 to 40% too narrow, by our tests, and can be under half the real one."]}, "run_times": {"this_property": ["r²SCAN+rVV10 single point with electric field gradients (8 atoms, 192 k-points): 21 s on 4 vCPUs (AMD EPYC).", "r²SCAN+rVV10 single point (8 atoms, 192 k-points): 31 s on 4 vCPUs (AMD EPYC).", "Together these used 3.5 vCPU-minutes."]}}